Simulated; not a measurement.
{"formula": "Gd2AgHg", "space_group": "Fm-3m", "property": "Bader charges", "method": {"name": "r²SCAN, with Bader's analysis of the density", "program": "our DFT code", "known_error": "In our tests on over 100 crystals, our DFT code's and VASP's mean charges of an element differed by 0.01 e in the median, and by about 0.3 e at most, in perchlorates, where our DFT code's match a calculation with all the electrons."}, "notes": ["A Bader charge is not an oxidation state: in a salt it's usually smaller, and in an alloy it also counts how the atoms share the space.", "Our own script averages the atoms' charges, and gives any maximum of the density on a bond between two like atoms of a non-metal or metalloid to those atoms.", "Electrons between the atoms, as in an electride, count as an atom's unless the density has a maximum there.", "The values leave out spin–orbit coupling.", "The remaining notes are on the crystal's structure and ground state.", "r²SCAN can choose the wrong magnetic order in a metal."], "caution": "The crystal's structure or ground state is in some doubt; see the notes after the results.", "structure": {"cell": {"a": 7.399}, "sites": [["Gd", "8c", 0.25, 0.25, 0.25], ["Ag", "4a", 0, 0, 0], ["Hg", "4b", 0.5, 0.5, 0.5]], "relaxed_in": "r²SCAN", "starting_structure": "a calculated one from the Materials Project"}, "values": {"mean_charges_e": {"Gd": 1.42, "Ag": -1.29, "Hg": -1.56}, "mean_basin_volumes_Å3": {"Gd": 19.9, "Ag": 28.9, "Hg": 32.6}}, "ground_state": {"method": "r²SCAN", "program": "our DFT code", "energy_above_hull_meV_per_atom": 12, "magnetic_order": "antiferromagnetic"}, "notes_on_the_results": {"notes": ["The remaining notes are on the crystal's structure and ground state.", "In its magnetic order, a distortion strains the crystal by up to 0.7%, which is averaged out in the structure that is given."]}, "run_times": {"this_property": ["Our DFT code, r²SCAN single point with Bader charges (8 atoms, 1,372 k-points, spin-polarised): 51 s on 16 vCPUs (Intel Xeon)."]}}